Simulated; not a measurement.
{"material": "amorphous La₂O₃", "defect": "interstitial Ni", "method": "These results are calculated by density functional theory, in the hybrid HSE06 unless a key names another functional. The film is modelled by 6 periodic cells, with no surface, which were chosen from 9 for a low energy and a wide gap. First the learned potential PET-MAD-S 1.6 quenched them from the melt at about 400 K/ps, with springs to keep hot anions from pairing. r²SCAN then aged each by keeping whichever of over 100 local disturbances lowered it, and r²SCAN+rVV10 relaxed it to zero stress. Plain r²SCAN then relaxed its atoms once more. Each site is a random hollow of a cell. The film only relaxes about the defect, and isn't melted or annealed with it, so an impurity that was there during growth may be bonded otherwise. The search can move the defect by a bond or more, and to another place at each charge. Our plane-wave PAW DFT code relaxed each charge at fixed volume and spin, first in r²SCAN (500 eV) from distorted starts and from the neighbouring charges' structures, and then in HSE06 (450 eV) from the best of those, and at some sites also from the bond that two holes make in the cell with nothing added, at Γ. Spin–orbit coupling and zero-point motion are left out. Charged cells have Kumagai and Oba's correction, and vertical levels that of Gake et al., both in our own code, with the film's dielectric constants from perturbation theory in r²SCAN, at Γ in one to three of its cells. A carrier that is trapped away from the defect gets a point charge of its own, even in a neutral cell. Where such a neutral has one pair and no spin, the defect's point charge is shifted by the dipole of the ions' moves. With a distant carrier the correction is rough, and can be off by more than the error stated below.", "known_error": "In our tests, mostly on vacancies, H and main-group guests in oxides and nitrides, a site's thermodynamic level in HSE06 moved by 0.05 eV in VASP at the same structures (root mean square), by 0.2 in a cell four times as large, and by 0.2 with 60% more starts, which moved a mean of six sites by 0.1. Most hardly moved, and a few by 1 eV or more. Those starts moved HSE06's vertical levels by 0.4 eV, and formation energies in both HSE06 and r²SCAN by 0.2, apart from two sites in Si₃N₄. Where we compared them, HSE06's gaps of such cells lay from about 1.5 eV under measured ones (SiO₂ and AlN) to about 1 over (Nb₂O₅), so whether a level near an edge is in a real film's gap isn't settled.", "check_against_measurements": "In HSE06, eleven vertical levels in amorphous oxides were 0.9 eV from measured absorption, photoemission and detrapping energies (root mean square), which misses our bar of 0.6, though an absorption also has the attraction that these leave out. The error in a change was 1.2 eV, against 2.1 for predicting none. HSE06's thermodynamic levels in two silicate glasses failed against redox potentials in melts: under 80% of pairs were in order, and changes were worse than predicting none. A melt compensates each charge and these cells don't, and the errors follow the defect's charge, by about 1 eV for each unit.", "definitions": "A level is the Fermi level at which two relaxed charges are equal in energy, whatever barrier lies between them. A vertical level keeps the atoms of its first charge, and has no attraction between electron and hole. Each method's edges are its own highest filled and lowest empty levels of the same cell with nothing added. They can be tail states, and they and the film's own traps can lie on the miscoordinated atoms that a fast quench leaves. U is the level at which a charge gains an electron less that at which it loses one. It is given only at sites where every carrier is on or beside the defect, and the spin on the Ni changes in both steps with no bond between anions made or broken, so its mean needn't be the difference of the mean levels. A carrier counts as spread if under about half of it lies in a sphere of 15 atoms' volume. So small a cell can't hold a shallow, hydrogen-like state. A state with no unpaired electron is spin-restricted. Each method has its own state of each charge, which is the lowest that it found before any correction, except that one with a spread carrier has to be 0.7 eV lower to count, and one with a carrier trapped elsewhere 0.5 eV. Charges that weren't tried can be lower, as the film itself can trap further carriers. A bond is any contact within 0.45 Å of the covalent radii's sum that no third atom bridges at over 80°. But two cations, or two anions, that have two N or O neighbours in common count as bonded only if they share a filled orbital near the gap. Formation energies have the Fermi level at the method's own valence edge, and exchange atoms with fcc Ni. They leave out what the glass itself gained, where undoing the defect shows a gain. If the Ni held all the change, its formal valence would be the charge.", "charges_tried": ["+4", "+3", "+2", "+1", "0"], "sites": 5, "further_sites_left_out_as_their_cells_began_to_crystallise_in_the_search": ["site 5 of 6"], "levels": [{"charges": "+4/+3", "above_valence_edge_in_hse06_ev": {"mean": 1.09, "standard_deviation": 0.41, "sites": 5}, "below_conduction_edge_in_hse06_ev": {"mean": 3.68, "standard_deviation": 0.39, "sites": 5}, "above_valence_edge_by_site_in_hse06_ev": [1.19, 1.68, 1.16, 0.63, 0.8], "above_valence_edge_where_all_carriers_are_on_or_beside_the_defect_in_hse06_ev": {"mean": 0.8, "sites": 1}, "above_valence_edge_in_r2scan_ev": {"mean": 0.08, "standard_deviation": 0.32, "sites": 5}, "notes_on_hse06": ["At 4 of the 5 sites a carrier lies mainly on the film's atoms beyond the defect's first neighbours at charge +4, in a trap that the film has anyway or that the defect made."]}, {"charges": "+3/+2", "above_valence_edge_in_hse06_ev": {"mean": 1.0, "standard_deviation": 0.1, "sites": 5}, "below_conduction_edge_in_hse06_ev": {"mean": 3.77, "standard_deviation": 0.17, "sites": 5}, "above_valence_edge_by_site_in_hse06_ev": [1.04, 0.83, 1.0, 1.05, 1.07], "above_valence_edge_in_r2scan_ev": {"mean": 0.62, "standard_deviation": 0.15, "sites": 5}}, {"charges": "+2/+1", "above_valence_edge_in_hse06_ev": {"mean": 2.51, "standard_deviation": 0.29, "sites": 5}, "below_conduction_edge_in_hse06_ev": {"mean": 2.26, "standard_deviation": 0.37, "sites": 5}, "above_valence_edge_by_site_in_hse06_ev": [2.33, 2.4, 2.29, 2.57, 2.99], "above_valence_edge_in_r2scan_ev": {"mean": 1.74, "standard_deviation": 0.25, "sites": 5}}, {"charges": "+1/0", "above_valence_edge_in_hse06_ev": {"mean": 3.47, "standard_deviation": 0.16, "sites": 5}, "below_conduction_edge_in_hse06_ev": {"mean": 1.3, "standard_deviation": 0.25, "sites": 5}, "above_valence_edge_by_site_in_hse06_ev": [3.35, 3.59, 3.44, 3.31, 3.67], "above_valence_edge_in_r2scan_ev": {"mean": 2.37, "standard_deviation": 0.15, "sites": 5}}, {"charges": "+4/+2", "above_valence_edge_in_hse06_ev": {"mean": 1.05, "standard_deviation": 0.16, "sites": 5}, "below_conduction_edge_in_hse06_ev": {"mean": 3.72, "standard_deviation": 0.17, "sites": 5}, "above_valence_edge_by_site_in_hse06_ev": [1.12, 1.26, 1.08, 0.84, 0.93], "above_valence_edge_where_all_carriers_are_on_or_beside_the_defect_in_hse06_ev": {"mean": 0.93, "sites": 1}, "above_valence_edge_in_r2scan_ev": {"mean": 0.35, "standard_deviation": 0.1, "sites": 5}, "notes_on_hse06": ["At 4 of the 5 sites a carrier lies mainly on the film's atoms beyond the defect's first neighbours at charge +4, in a trap that the film has anyway or that the defect made."]}], "vertical_levels": [{"from_charge": "+4", "to_charge": "+3", "above_valence_edge_in_hse06_ev": {"mean": 3.57, "sites": 1}, "below_conduction_edge_in_hse06_ev": {"mean": 1.05, "sites": 1}, "above_valence_edge_by_site_in_hse06_ev": [null, null, null, null, 3.57], "notes_on_hse06": ["At 4 of the 5 sites there is no value, as a carrier lay away from the defect, the orbital nearest the gap wasn't the defect's, the changed state wasn't found on it, or a calculation failed. Any mean leaves such sites out."]}, {"from_charge": "+3", "to_charge": "+2", "above_valence_edge_in_hse06_ev": {"mean": 2.2, "standard_deviation": 0.23, "sites": 5}, "below_conduction_edge_in_hse06_ev": {"mean": 2.57, "standard_deviation": 0.3, "sites": 5}, "above_valence_edge_by_site_in_hse06_ev": [1.99, 2.12, 2.01, 2.38, 2.49]}, {"from_charge": "+2", "to_charge": "+3", "above_valence_edge_in_hse06_ev": {"mean": -0.1, "standard_deviation": 0.19, "sites": 5}, "below_conduction_edge_in_hse06_ev": {"mean": 4.87, "standard_deviation": 0.2, "sites": 5}, "above_valence_edge_by_site_in_hse06_ev": [0.12, -0.35, 0.04, -0.14, -0.18], "notes_on_hse06": ["At 3 of the 5 sites it lies within the valence band."]}, {"from_charge": "+2", "to_charge": "+1", "above_valence_edge_in_hse06_ev": {"mean": 3.96, "standard_deviation": 0.11, "sites": 5}, "below_conduction_edge_in_hse06_ev": {"mean": 0.81, "standard_deviation": 0.21, "sites": 5}, "above_valence_edge_by_site_in_hse06_ev": [4.0, 3.79, 4.04, 3.9, 4.07]}, {"from_charge": "+1", "to_charge": "+2", "above_valence_edge_in_hse06_ev": {"mean": 1.26, "standard_deviation": 0.32, "sites": 5}, "below_conduction_edge_in_hse06_ev": {"mean": 3.51, "standard_deviation": 0.41, "sites": 5}, "above_valence_edge_by_site_in_hse06_ev": [1.13, 1.07, 1.14, 1.13, 1.83]}, {"from_charge": "0", "to_charge": "+1", "above_valence_edge_in_hse06_ev": {"mean": 2.31, "standard_deviation": 0.17, "sites": 5}, "below_conduction_edge_in_hse06_ev": {"mean": 2.46, "standard_deviation": 0.28, "sites": 5}, "above_valence_edge_by_site_in_hse06_ev": [2.16, 2.22, 2.36, 2.25, 2.58]}], "u_by_charge_in_hse06_ev": {"+2": {"mean": 1.52, "standard_deviation": 0.26, "sites": 5}, "+1": {"mean": 0.96, "standard_deviation": 0.24, "sites": 5}}, "states_in_hse06": [{"charge": "+4", "sites_by_where_its_carriers_lie": {"some trapped elsewhere in the film": 4, "on or beside the defect": 1}, "sites_where_it_is_the_lowest_of_the_charges_tried_somewhere_in_the_gap": 5, "sites_by_unpaired_electrons": {"2": 3, "0": 2}, "sites_by_element_with_most_spin": {"Ni": 3}, "sites_with_a_new_bond_between_anions": {"O–O": 5}, "the_guests_spin_and_bonds_are_of": "the 1 of these sites with no carrier elsewhere", "spin_on_the_added_Ni_where_the_state_has_unpaired_electrons": {"mean": 1.69, "sites": 1}, "bonds_of_the_added_Ni": {"O": {"mean_number": 4.0, "mean_length_angstrom": 1.98}}, "formation_energy_in_r2scan_ev": {"mean": -3.2, "standard_deviation": 0.3, "sites": 5}}, {"charge": "+3", "sites_by_where_its_carriers_lie": {"on or beside the defect": 5}, "sites_where_it_is_the_lowest_of_the_charges_tried_somewhere_in_the_gap": 2, "sites_by_unpaired_electrons": {"1": 3, "3": 2}, "sites_by_element_with_most_spin": {"Ni": 5}, "spin_on_the_added_Ni_where_the_state_has_unpaired_electrons": {"mean": 1.34, "standard_deviation": 0.61, "sites": 5}, "bonds_of_the_added_Ni": {"O": {"mean_number": 4.2, "mean_length_angstrom": 1.87}}, "formation_energy_in_r2scan_ev": {"mean": -3.12, "standard_deviation": 0.37, "sites": 5}}, {"charge": "+2", "sites_by_where_its_carriers_lie": {"on or beside the defect": 5}, "sites_where_it_is_the_lowest_of_the_charges_tried_somewhere_in_the_gap": 5, "sites_by_unpaired_electrons": {"2": 3, "0": 2}, "sites_by_element_with_most_spin": {"Ni": 3}, "spin_on_the_added_Ni_where_the_state_has_unpaired_electrons": {"mean": 1.69, "standard_deviation": 0.0, "sites": 3}, "bonds_of_the_added_Ni": {"O": {"mean_number": 4.2, "mean_length_angstrom": 1.97}}, "formation_energy_in_r2scan_ev": {"mean": -2.5, "standard_deviation": 0.25, "sites": 5}}, {"charge": "+1", "sites_by_where_its_carriers_lie": {"on or beside the defect": 5}, "sites_where_it_is_the_lowest_of_the_charges_tried_somewhere_in_the_gap": 5, "sites_by_unpaired_electrons": {"1": 5}, "sites_by_element_with_most_spin": {"Ni": 5}, "spin_on_the_added_Ni_where_the_state_has_unpaired_electrons": {"mean": 0.95, "standard_deviation": 0.02, "sites": 5}, "bonds_of_the_added_Ni": {"O": {"mean_number": 3.4, "mean_length_angstrom": 2.03}, "La": {"mean_number": 0.2, "mean_length_angstrom": 3.18}}, "formation_energy_in_r2scan_ev": {"mean": -0.76, "standard_deviation": 0.13, "sites": 5}}, {"charge": "0", "sites_by_where_its_carriers_lie": {"on or beside the defect": 5}, "sites_where_it_is_the_lowest_of_the_charges_tried_somewhere_in_the_gap": 5, "sites_by_unpaired_electrons": {"0": 5}, "bonds_of_the_added_Ni": {"La": {"mean_number": 2.4, "mean_length_angstrom": 2.99}, "O": {"mean_number": 2.2, "mean_length_angstrom": 1.9}}, "formation_energy_in_r2scan_ev": {"mean": 1.62, "standard_deviation": 0.19, "sites": 5}}], "film": {"cells": 6, "atoms_in_a_cell": {"La": 42, "O": 63}, "atoms_of_all_its_cells_by_number_of_bonds_in_r2scan": {"La": {"5": 21, "6": 139, "7": 86, "8": 6}, "O": {"3": 15, "4": 277, "5": 82, "6": 4}}, "density_in_r2scan_rvv10_g_per_cm3": 6.2, "static_dielectric_constant_in_r2scan": 27.33, "electronic_dielectric_constant_in_r2scan": 4.31, "gap_in_hse06_ev": 4.76, "gap_in_r2scan_ev": 3.74, "cells_found_to_trap_one_hole_stably_with_nothing_added_in_hse06": "6 of 6", "level_of_that_hole_above_valence_edge_in_hse06_ev": {"mean": 0.87, "standard_deviation": 0.08, "sites": 6}, "cells_found_to_trap_one_electron_stably_with_nothing_added_in_hse06": "6 of 6", "level_of_that_electron_above_valence_edge_in_hse06_ev": {"mean": 4.09, "standard_deviation": 0.18, "sites": 6}}, "run_times": ["a batch of r²SCAN relaxations in our DFT code, 247 runs (105 to 106 atoms): 15 to 934 s each on 16 vCPUs (AMD EPYC, Intel Xeon).", "a batch of HSE06 relaxations in our DFT code, 65 runs (105 to 106 atoms): 50 to 2,871 s each on 16 vCPUs (AMD EPYC, Intel Xeon).", "a batch of HSE06 single points in our DFT code, 6 runs (106 atoms): 615 to 990 s each on 16 vCPUs (AMD EPYC).", "a further HSE06 relaxation in our DFT code, 9 runs (106 atoms): 103 to 659 s each on 16 vCPUs (Intel Xeon).", "a further r²SCAN relaxation in our DFT code, 6 runs (106 atoms): 29 to 226 s each on 16 vCPUs (Intel Xeon).", "a further r²SCAN relaxation in our DFT code, 4 runs (106 atoms): 119 to 157 s each on 8 vCPUs (Intel Xeon).", "a further HSE06 relaxation in our DFT code, 2 runs (106 atoms): 1,339 to 1,533 s each on 8 vCPUs (Intel Xeon)."]}